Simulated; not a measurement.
{"formula": "Zr6Pt7Al16", "space_group": "Fm-3m", "property": "relaxed structure and formation energy", "method": {"name": "r²SCAN", "program": "dft", "known_error": "On alloys and other crystals with few anions or none in our tests, it missed measured formation enthalpies by 0.05 eV per atom and volumes by 1.5% on average. Its competing phases and elements may have used one too. Put on one zero, their energies agreed within 0.13 meV per atom in nine of ten, but about one magnetic run in fifty ended in another state."}, "notes": ["A learned potential took the relaxation's first steps, and DFT finished it. No distortion of lower symmetry was looked for, except any that an order of spins or orbitals brings, so the crystal may be unstable against one.", "The values with spin–orbit coupling rest on a further run, with no atom moved. All the others leave it out.", "The hull is built from a list of measured and predicted phases of these elements, in the same method. Most of those were relaxed by a learned potential and then loosely by DFT, which in a few left the potential's cell as it was.", "In our tests the cohesive energies of 22 transition metals missed by 0.4 eV per atom on average, and a compound carries its elements' errors in proportion.", "The states at the Fermi level are averaged over about 0.1 eV.", "A label such as Pt1 counts that element's sites, in the structure's order.", "The formation energy is relative to ω-Zr (lower in r²SCAN than its usual form), fcc Pt and fcc Al.", "Our list of phases has no other structure of this formula, so none was compared."], "structure": {"cell": {"a": 12.353}, "sites": [["Zr", "24e", 0.3137, 0, 0], ["Pt", "4a", 0, 0, 0], ["Pt", "24d", 0, 0.25, 0.25], ["Al", "32f", 0.1202, 0.1202, 0.1202], ["Al", "32f", 0.3341, 0.3341, 0.3341]], "relaxed_in": "r²SCAN", "before_relaxation": {"source": "a calculated one from the Materials Project", "space_group": "Fm-3m", "cell": {"a": 12.443}, "sites": [["Zr", "24e", 0.314, 0, 0], ["Pt", "4a", 0, 0, 0], ["Pt", "24d", 0, 0.25, 0.25], ["Al", "32f", 0.1203, 0.1203, 0.1203], ["Al", "32f", 0.3346, 0.3346, 0.3346]]}}, "values": {"formation_energy_eV_per_atom": -1.0, "energy_above_hull_meV_per_atom": 0, "cohesive_energy_eV_per_atom": 5.53, "band_gap_eV": 0.0, "states_at_fermi_level_per_eV_per_atom": 0.33, "unenhanced_sommerfeld_coefficient_mJ_per_K2_per_mol_of_atoms": 0.78, "density_g_per_cm3": 8.26, "volume_Å3_per_atom": 16.25, "magnetic_order": "none", "formation_energy_with_spin_orbit_eV_per_atom": -0.998, "band_gap_with_spin_orbit_eV": 0.0, "states_at_fermi_level_with_spin_orbit_per_eV_per_atom": 0.29, "dimensions_of_bonding": 3, "is_polar": false, "nearest_neighbours_Å": {"Pt–Al": 2.52, "Zr–Al": 2.91}, "neighbours": {"Zr": "8 Al (4 at 2.91 and 4 at 3.18 Å), 4 Pt at 3.19 Å and 4 Zr at 3.25 Å", "Pt1": "8 Al at 2.57 Å [cube]", "Pt2": "8 Al (4 at 2.52 and 4 at 2.71 Å) and 4 Zr at 3.19 Å [icosahedron]", "Al1": "4 Pt (1 at 2.57 and 3 at 2.71 Å), 6 Al (3 at 2.76 and 3 at 2.97 Å) and 3 Zr at 3.18 Å", "Al2": "3 Pt at 2.52 Å, 6 Al (3 at 2.76 and 3 at 2.94 Å) and 3 Zr at 2.91 Å [icosahedron]"}, "lowest_mixture_of_other_formulas": [{"formula": "Zr2Pt3Al5", "space_group": "Cmc2_1", "share_of_atoms": 0.36, "formation_energy_eV_per_atom": -1.042, "structure_is_from": "Alexandria"}, {"formula": "Zr4Pt9Al24", "space_group": "P-1", "share_of_atoms": 0.348, "formation_energy_eV_per_atom": -0.917, "structure_is_by_analogy": true}, {"formula": "Zr2PtAl3", "space_group": "P6_3/mmc", "share_of_atoms": 0.291, "formation_energy_eV_per_atom": -0.893, "structure_is_from": "Alexandria"}], "energy_above_that_mixture_meV_per_atom": -45}, "notes_on_the_results": {"notes": ["The relaxed crystal is itself among the listed phases, one from the Materials Project, and the Materials Project or the COD lists a sample in its space group.", "No lower state came from starting with parallel or opposed spins."]}, "run_times": {"relaxation_and_ground_state": ["The learned potential PET-MAD, first guess at the structure, which DFT may not use (29 atoms): 10 s on 4 vCPUs (AMD EPYC).", "r²SCAN single point, 5 runs (29 atoms): from 12 s (3×3×3 k-mesh, spin-polarised) to 24 s (4×4×4 k-mesh, spin-polarised, light settings) on 4 vCPUs (AMD EPYC), summing to 91 s.", "r²SCAN single point, 6 runs: from 7 s (29 atoms, 6×6×6 k-mesh) to 33 s (58 atoms, 32 k-points, spin-polarised, light settings) on 16 vCPUs (AMD EPYC), summing to 1.9 min.", "r²SCAN relaxation (29 atoms, 5×5×5 k-mesh, 4 steps): 13 s on 16 vCPUs (AMD EPYC).", "r²SCAN single point with band energies (29 atoms, 5×5×5 k-mesh, bands at 32 k-points): 13 s on 16 vCPUs (AMD EPYC).", "r²SCAN single point with density of states (29 atoms, 4×4×4 k-mesh, 8×8×8 k-mesh for the density of states): 10 s on 16 vCPUs (AMD EPYC).", "r²SCAN+SOC single point with density of states (29 atoms, 4×4×4 k-mesh, 8×8×8 k-mesh for the density of states): 33 s on 16 vCPUs (AMD EPYC).", "Together these used 56 vCPU-minutes."]}}